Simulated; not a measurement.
{"material": "monolayer GeS on NbC(100)", "family": "contacts to monolayer semiconductors", "design": {"channel": "GeS", "contact": "NbC", "face": null}, "system": "monolayer GeS on NbC(100)", "channel": "GeS", "contact": "NbC", "contact_structure": "rock salt", "contact_face": "(100)", "method": "One unstrained sheet on a slab of the contact, relaxed in r²SCAN+rVV10 by our DFT code, with 0.1 eV of Gaussian smearing, from a structure that the learned potential PET-MAD had chosen and relaxed. The free sheet's HSE06 band edges, with spin–orbit shifts from r²SCAN in VASP, are placed by the electrostatic potential at the sheet's innermost atoms. The values are the cells' weighted mean.", "check_against_measurements": {"summary": "Against published spectra of 18 monolayers on clean conductors (such as those of Bruix et al.), hole barriers were 0.20 eV off (root mean square, and 0.64 at worst), and the change from one channel to another 0.13 eV off, while three monolayer transistors' electron barriers (Xing et al. and Liu et al.) were 0.16 to 0.63 eV under the calculated ones. The change from one contact to another is much less sure: in those spectra it was 0.23 eV off, no better than predicting no change (0.20), and in devices, mostly of thicker flakes that were calculated as one sheet, it was 0.34 eV off against 0.42, a gain that rests on one laboratory's series, with only 5 of 14 large calculated changes measured at half their size or more. One more measured contact gave no result, as its relaxation didn't settle. A later comparison, with one spectrum each of MoSSe, WSSe, PtTe₂, phosphorene, arsenene and PbI₂ (such as that of Sakano et al.), was worse: their hole barriers were 0.38 eV off (0.73 for phosphorene), and a change of channel 0.41 eV, against 0.73 for predicting none. Beyond those, only the dichalcogenides of Mo and W, PtSe₂, InSe and GaSe were compared. The other properties, the metallic compounds and most of the other contacts weren't.", "properties": {"electron barrier": {"bar": "missed, with an error of 0.23 eV in a change of contact in spectra, against 0.20 for predicting no change, though it met the bar in devices and, over all the spectra, for a change of channel", "least_change_taken_as_resolved": "0.45 eV"}, "hole barrier": {"bar": "missed, with an error of 0.23 eV in a change of contact in spectra, against 0.20 for predicting no change, though it met the bar in devices and, over all the spectra, for a change of channel", "least_change_taken_as_resolved": "0.45 eV"}}, "failed": {"a barrier's change between two contacts, against spectra": "an error in a change of 0.23 eV, against a bar of 0.40 and 0.20 for predicting no change, though it beat that against devices"}}, "limits": "This is an ideal, clean and static contact to an undoped sheet, unlike a metal that is evaporated straight onto one. The free sheet's edges are moved rigidly, which leaves out the contact's screening of the gap and the mixing of their states. Barriers read from transistors can be far lower. Only pure Fe, Co and Ni have spin, and no charge density wave is looked for. The sheet can shift one thin slab's work function by up to about 0.3 eV.", "caution": "Some of these results are doubtful; see the notes after them.", "definitions": "The electron barrier is the sheet's conduction edge less the Fermi level, and the hole barrier the Fermi level less its valence edge. The spacing is between the two facing planes of atoms. The work of separation parts the two without letting either relax.", "free_sheet": {"structure": "puckered", "lattice_A": [3.532, 4.607], "ionisation_energy_eV": 5.555, "electron_affinity_eV": 3.155}, "values": {"electron_barrier_eV": 0.513, "hole_barrier_eV": 1.886, "work_function_of_slab_underside_eV": 3.708, "vacuum_level_change_on_adding_sheet_eV": 0.066, "rigid_work_of_separation_J_per_m2": 0.866, "spacing_between_outer_planes_A": 2.848}, "cells": [{"contact_thickness": "4 planes", "contact_strains": [0.0295, -0.0132], "area_A2": 81.37, "weight": 0.5, "values": {"electron_barrier_eV": 0.486, "hole_barrier_eV": 1.914, "work_function_of_slab_underside_eV": 3.671, "vacuum_level_change_on_adding_sheet_eV": 0.086, "rigid_work_of_separation_J_per_m2": 0.817, "spacing_between_outer_planes_A": 2.886}, "largest_force_eV_per_A": 0.003, "structure_from_learned_potential": {"cell_A": [[0.0, 4.607, 0.0], [-17.662, 0.0, 0.0], [0.0, 0.0, 26.691]], "symbols": ["Ge", "Ge", "S", "S", "Ge", "Ge", "S", "S", "Ge", "Ge", "S", "S", "Ge", "Ge", "S", "S", "Ge", "Ge", "S", "S", "Nb", "Nb", "Nb", "Nb", "Nb", "Nb", "Nb", "Nb", "C", "C", "C", "C", "C", "C", "C", "C", "Nb", "Nb", "Nb", "Nb", "Nb", "Nb", "Nb", "Nb", "C", "C", "C", "C", "C", "C", "C", "C", "Nb", "Nb", "Nb", "Nb", "Nb", "Nb", "Nb", "Nb", "C", "C", "C", "C", "C", "C", "C", "C", "Nb", "Nb", "Nb", "Nb", "Nb", "Nb", "Nb", "Nb", "C", "C", "C", "C", "C", "C", "C", "C"], "positions_A": [[-17.415, 3.959, 16.306], [-15.473, 6.341, 18.838], [-17.249, 4.779, 18.557], [-15.465, 7.115, 16.49], [-13.515, 3.958, 16.314], [-11.946, 6.376, 19.078], [-13.696, 4.777, 18.566], [-11.679, 7.066, 16.72], [-9.843, 4.057, 16.743], [-8.492, 6.331, 19.691], [-10.228, 4.736, 19.055], [-8.3, 6.983, 17.388], [-6.642, 4.106, 17.221], [-4.791, 6.33, 19.683], [-6.638, 4.75, 19.55], [-4.987, 6.985, 17.379], [-3.442, 4.055, 16.717], [-1.343, 6.377, 19.06], [-3.054, 4.738, 19.028], [-1.603, 7.074, 16.699], [-2.207, 2.293, 13.649], [-0.0, 0.032, 13.653], [-6.625, 2.297, 13.63], [-4.41, 0.003, 13.652], [-11.042, 2.292, 13.647], [-8.84, 0.002, 13.651], [-15.455, 2.285, 13.662], [-13.252, 0.03, 13.655], [0.0, 2.296, 13.81], [-15.456, 0.016, 13.8], [-4.416, 2.295, 13.844], [-2.2, 0.009, 13.818], [-8.834, 2.295, 13.844], [-6.625, 0.001, 13.848], [-13.249, 2.296, 13.81], [-11.049, 0.008, 13.82], [-2.208, 0.0, 11.496], [0.0, 2.303, 11.496], [-6.623, 0.0, 11.496], [-4.416, 2.303, 11.496], [-11.039, 0.0, 11.496], [-8.831, 2.303, 11.496], [-15.455, 0.0, 11.496], [-13.247, 2.303, 11.496], [0.0, 0.0, 11.565], [-15.455, 2.303, 11.565], [-4.416, 0.0, 11.565], [-2.208, 2.303, 11.565], [-8.831, 0.0, 11.565], [-6.623, 2.303, 11.565], [-13.247, 0.0, 11.565], [-11.039, 2.303, 11.565], [-2.208, 2.303, 9.353], [0.0, 0.0, 9.353], [-6.623, 2.303, 9.353], [-4.416, 0.0, 9.353], [-11.039, 2.303, 9.353], [-8.831, 0.0, 9.353], [-15.455, 2.303, 9.353], [-13.247, 0.0, 9.353], [0.0, 2.303, 9.258], [-15.455, 0.0, 9.258], [-4.416, 2.303, 9.258], [-2.208, 0.0, 9.258], [-8.831, 2.303, 9.258], [-6.623, 0.0, 9.258], [-13.247, 2.303, 9.258], [-11.039, 0.0, 9.258], [-2.208, 0.0, 7.206], [0.0, 2.303, 7.206], [-6.623, 0.0, 7.206], [-4.416, 2.303, 7.206], [-11.039, 0.0, 7.206], [-8.831, 2.303, 7.206], [-15.455, 0.0, 7.206], [-13.247, 2.303, 7.206], [0.0, 0.0, 7.0], [-15.455, 2.303, 7.0], [-4.416, 0.0, 7.0], [-2.208, 2.303, 7.0], [-8.831, 0.0, 7.0], [-6.623, 2.303, 7.0], [-13.247, 0.0, 7.0], [-11.039, 2.303, 7.0]]}, "structure_after_dft": {"cell_A": [[0.0, 4.607, 0.0], [-17.662, 0.0, 0.0], [0.0, 0.0, 26.691]], "symbols": ["Ge", "Ge", "S", "S", "Ge", "Ge", "S", "S", "Ge", "Ge", "S", "S", "Ge", "Ge", "S", "S", "Ge", "Ge", "S", "S", "Nb", "Nb", "Nb", "Nb", "Nb", "Nb", "Nb", "Nb", "C", "C", "C", "C", "C", "C", "C", "C", "Nb", "Nb", "Nb", "Nb", "Nb", "Nb", "Nb", "Nb", "C", "C", "C", "C", "C", "C", "C", "C", "Nb", "Nb", "Nb", "Nb", "Nb", "Nb", "Nb", "Nb", "C", "C", "C", "C", "C", "C", "C", "C", "Nb", "Nb", "Nb", "Nb", "Nb", "Nb", "Nb", "Nb", "C", "C", "C", "C", "C", "C", "C", "C"], "positions_A": [[-17.399, 3.963, 16.343], [-15.472, 6.325, 18.855], [-17.257, 4.75, 18.606], [-15.467, 7.097, 16.505], [-13.535, 3.964, 16.349], [-11.932, 6.361, 19.074], [-13.691, 4.749, 18.614], [-11.711, 7.043, 16.7], [-9.894, 4.047, 16.679], [-8.456, 6.334, 19.571], [-10.207, 4.742, 19.032], [-8.308, 6.992, 17.256], [-6.65, 4.096, 17.022], [-4.826, 6.335, 19.553], [-6.64, 4.752, 19.397], [-4.987, 6.991, 17.237], [-3.399, 4.041, 16.655], [-1.357, 6.36, 19.054], [-3.08, 4.742, 19.004], [-1.572, 7.048, 16.679], [-2.203, 2.3, 13.663], [0.003, 0.012, 13.655], [-6.623, 2.295, 13.648], [-4.407, -0.007, 13.668], [-11.044, 2.3, 13.662], [-8.84, -0.007, 13.667], [-15.455, 2.298, 13.664], [-13.25, 0.011, 13.657], [0.005, 2.302, 13.774], [-15.455, 0.002, 13.771], [-4.412, 2.298, 13.8], [-2.196, 0.0, 13.783], [-8.834, 2.298, 13.801], [-6.623, -0.001, 13.808], [-13.252, 2.302, 13.775], [-11.051, 0.001, 13.784], [-2.208, 0.0, 11.499], [0.0, 2.303, 11.499], [-6.623, 0.0, 11.499], [-4.416, 2.303, 11.499], [-11.039, 0.0, 11.499], [-8.831, 2.303, 11.499], [-15.455, 0.0, 11.499], [-13.247, 2.303, 11.499], [0.0, 0.0, 11.591], [-15.455, 2.303, 11.591], [-4.416, 0.0, 11.591], [-2.208, 2.303, 11.591], [-8.831, 0.0, 11.591], [-6.623, 2.303, 11.591], [-13.247, 0.0, 11.591], [-11.039, 2.303, 11.591], [-2.208, 2.303, 9.386], [0.0, 0.0, 9.386], [-6.623, 2.303, 9.386], [-4.416, 0.0, 9.386], [-11.039, 2.303, 9.386], [-8.831, 0.0, 9.386], [-15.455, 2.303, 9.386], [-13.247, 0.0, 9.386], [0.0, 2.303, 9.263], [-15.455, 0.0, 9.263], [-4.416, 2.303, 9.263], [-2.208, 0.0, 9.263], [-8.831, 2.303, 9.263], [-6.623, 0.0, 9.263], [-13.247, 2.303, 9.263], [-11.039, 0.0, 9.263], [-2.208, 0.0, 7.224], [0.0, 2.303, 7.224], [-6.623, 0.0, 7.224], [-4.416, 2.303, 7.224], [-11.039, 0.0, 7.224], [-8.831, 2.303, 7.224], [-15.455, 0.0, 7.224], [-13.247, 2.303, 7.224], [0.0, 0.0, 7.062], [-15.455, 2.303, 7.062], [-4.416, 0.0, 7.062], [-2.208, 2.303, 7.062], [-8.831, 0.0, 7.062], [-6.623, 2.303, 7.062], [-13.247, 0.0, 7.062], [-11.039, 2.303, 7.062]]}}, {"contact_thickness": "5 planes", "contact_strains": [0.0295, -0.0132], "area_A2": 81.37, "weight": 0.5, "values": {"electron_barrier_eV": 0.54, "hole_barrier_eV": 1.859, "work_function_of_slab_underside_eV": 3.746, "vacuum_level_change_on_adding_sheet_eV": 0.045, "rigid_work_of_separation_J_per_m2": 0.914, "spacing_between_outer_planes_A": 2.81}, "largest_force_eV_per_A": 0.023, "structure_from_learned_potential": {"cell_A": [[0.0, 4.607, 0.0], [-17.662, 0.0, 0.0], [0.0, 0.0, 28.931]], "symbols": ["Ge", "Ge", "S", "S", "Ge", "Ge", "S", "S", "Ge", "Ge", "S", "S", "Ge", "Ge", "S", "S", "Ge", "Ge", "S", "S", "Nb", "Nb", "Nb", "Nb", "Nb", "Nb", "Nb", "Nb", "C", "C", "C", "C", "C", "C", "C", "C", "Nb", "Nb", "Nb", "Nb", "Nb", "Nb", "Nb", "Nb", "C", "C", "C", "C", "C", "C", "C", "C", "Nb", "Nb", "Nb", "Nb", "Nb", "Nb", "Nb", "Nb", "C", "C", "C", "C", "C", "C", "C", "C", "Nb", "Nb", "Nb", "Nb", "Nb", "Nb", "Nb", "Nb", "C", "C", "C", "C", "C", "C", "C", "C", "Nb", "Nb", "Nb", "Nb", "Nb", "Nb", "Nb", "Nb", "C", "C", "C", "C", "C", "C", "C", "C"], "positions_A": [[-17.421, 3.957, 18.545], [-15.478, 6.338, 21.076], [-17.256, 4.777, 20.793], [-15.469, 7.117, 18.73], [-13.517, 3.957, 18.555], [-11.949, 6.375, 21.317], [-13.699, 4.775, 20.804], [-11.681, 7.066, 18.959], [-9.845, 4.056, 18.983], [-8.495, 6.33, 21.931], [-10.232, 4.736, 21.294], [-8.305, 6.981, 19.627], [-6.648, 4.105, 19.46], [-4.797, 6.33, 21.92], [-6.643, 4.749, 21.79], [-4.994, 6.983, 19.615], [-3.453, 4.054, 18.952], [-1.351, 6.376, 21.294], [-3.062, 4.738, 21.261], [-1.613, 7.076, 18.933], [-2.208, 2.292, 15.9], [-0.002, 0.029, 15.902], [-6.626, 2.296, 15.88], [-4.411, 0.001, 15.904], [-11.043, 2.291, 15.897], [-8.841, 0.001, 15.902], [-15.456, 2.284, 15.911], [-13.253, 0.027, 15.904], [-0.0, 2.295, 16.057], [-15.457, 0.014, 16.047], [-4.417, 2.294, 16.095], [-2.2, 0.007, 16.067], [-8.834, 2.294, 16.095], [-6.626, 0.0, 16.098], [-13.25, 2.294, 16.058], [-11.05, 0.007, 16.069], [-2.208, 0.0, 13.77], [0.0, 2.303, 13.77], [-6.623, 0.0, 13.77], [-4.416, 2.303, 13.77], [-11.039, 0.0, 13.77], [-8.831, 2.303, 13.77], [-15.455, 0.0, 13.77], [-13.247, 2.303, 13.77], [0.0, 0.0, 13.795], [-15.455, 2.303, 13.795], [-4.416, 0.0, 13.795], [-2.208, 2.303, 13.795], [-8.831, 0.0, 13.795], [-6.623, 2.303, 13.795], [-13.247, 0.0, 13.795], [-11.039, 2.303, 13.795], [-2.208, 2.303, 11.529], [0.0, 0.0, 11.529], [-6.623, 2.303, 11.529], [-4.416, 0.0, 11.529], [-11.039, 2.303, 11.529], [-8.831, 0.0, 11.529], [-15.455, 2.303, 11.529], [-13.247, 0.0, 11.529], [0.0, 2.303, 11.546], [-15.455, 0.0, 11.546], [-4.416, 2.303, 11.546], [-2.208, 0.0, 11.546], [-8.831, 2.303, 11.546], [-6.623, 0.0, 11.546], [-13.247, 2.303, 11.546], [-11.039, 0.0, 11.546], [-2.208, 0.0, 9.336], [0.0, 2.303, 9.336], [-6.623, 0.0, 9.336], [-4.416, 2.303, 9.336], [-11.039, 0.0, 9.336], [-8.831, 2.303, 9.336], [-15.455, 0.0, 9.336], [-13.247, 2.303, 9.336], [0.0, 0.0, 9.27], [-15.455, 2.303, 9.27], [-4.416, 0.0, 9.27], [-2.208, 2.303, 9.27], [-8.831, 0.0, 9.27], [-6.623, 2.303, 9.27], [-13.247, 0.0, 9.27], [-11.039, 2.303, 9.27], [-2.208, 2.303, 7.209], [0.0, 0.0, 7.209], [-6.623, 2.303, 7.209], [-4.416, 0.0, 7.209], [-11.039, 2.303, 7.209], [-8.831, 0.0, 7.209], [-15.455, 2.303, 7.209], [-13.247, 0.0, 7.209], [0.0, 2.303, 7.0], [-15.455, 0.0, 7.0], [-4.416, 2.303, 7.0], [-2.208, 0.0, 7.0], [-8.831, 2.303, 7.0], [-6.623, 0.0, 7.0], [-13.247, 2.303, 7.0], [-11.039, 0.0, 7.0]]}, "structure_after_dft": {"cell_A": [[0.0, 4.607, 0.0], [-17.662, 0.0, 0.0], [0.0, 0.0, 28.931]], "symbols": ["Ge", "Ge", "S", "S", "Ge", "Ge", "S", "S", "Ge", "Ge", "S", "S", "Ge", "Ge", "S", "S", "Ge", "Ge", "S", "S", "Nb", "Nb", "Nb", "Nb", "Nb", "Nb", "Nb", "Nb", "C", "C", "C", "C", "C", "C", "C", "C", "Nb", "Nb", "Nb", "Nb", "Nb", "Nb", "Nb", "Nb", "C", "C", "C", "C", "C", "C", "C", "C", "Nb", "Nb", "Nb", "Nb", "Nb", "Nb", "Nb", "Nb", "C", "C", "C", "C", "C", "C", "C", "C", "Nb", "Nb", "Nb", "Nb", "Nb", "Nb", "Nb", "Nb", "C", "C", "C", "C", "C", "C", "C", "C", "Nb", "Nb", "Nb", "Nb", "Nb", "Nb", "Nb", "Nb", "C", "C", "C", "C", "C", "C", "C", "C"], "positions_A": [[-17.412, 3.955, 18.543], [-15.476, 6.317, 21.049], [-17.274, 4.752, 20.798], [-15.468, 7.114, 18.722], [-13.526, 3.955, 18.551], [-11.911, 6.356, 21.253], [-13.682, 4.75, 20.81], [-11.679, 7.055, 18.886], [-9.853, 4.029, 18.865], [-8.46, 6.322, 21.792], [-10.201, 4.732, 21.217], [-8.295, 6.973, 19.485], [-6.656, 4.093, 19.248], [-4.83, 6.324, 21.768], [-6.643, 4.743, 21.631], [-5.013, 6.972, 19.459], [-3.452, 4.02, 18.831], [-1.388, 6.355, 21.225], [-3.097, 4.731, 21.178], [-1.613, 7.064, 18.858], [-2.198, 2.294, 15.942], [0.009, 0.013, 15.921], [-6.623, 2.288, 15.918], [-4.4, -0.002, 15.945], [-11.047, 2.295, 15.94], [-8.844, -0.002, 15.943], [-15.454, 2.294, 15.94], [-13.255, 0.012, 15.923], [0.01, 2.298, 16.039], [-15.454, 0.004, 16.046], [-4.41, 2.29, 16.08], [-2.19, 0.004, 16.057], [-8.835, 2.29, 16.08], [-6.623, 0.002, 16.081], [-13.256, 2.297, 16.04], [-11.056, 0.004, 16.059], [-2.208, 0.0, 13.81], [0.0, 2.303, 13.81], [-6.623, 0.0, 13.81], [-4.416, 2.303, 13.81], [-11.039, 0.0, 13.81], [-8.831, 2.303, 13.81], [-15.455, 0.0, 13.81], [-13.247, 2.303, 13.81], [0.0, 0.0, 13.803], [-15.455, 2.303, 13.803], [-4.416, 0.0, 13.803], [-2.208, 2.303, 13.803], [-8.831, 0.0, 13.803], [-6.623, 2.303, 13.803], [-13.247, 0.0, 13.803], [-11.039, 2.303, 13.803], [-2.208, 2.303, 11.565], [0.0, 0.0, 11.565], [-6.623, 2.303, 11.565], [-4.416, 0.0, 11.565], [-11.039, 2.303, 11.565], [-8.831, 0.0, 11.565], [-15.455, 2.303, 11.565], [-13.247, 0.0, 11.565], [0.0, 2.303, 11.572], [-15.455, 0.0, 11.572], [-4.416, 2.303, 11.572], [-2.208, 0.0, 11.572], [-8.831, 2.303, 11.572], [-6.623, 0.0, 11.572], [-13.247, 2.303, 11.572], [-11.039, 0.0, 11.572], [-2.208, 0.0, 9.347], [0.0, 2.303, 9.347], [-6.623, 0.0, 9.347], [-4.416, 2.303, 9.347], [-11.039, 0.0, 9.347], [-8.831, 2.303, 9.347], [-15.455, 0.0, 9.347], [-13.247, 2.303, 9.347], [0.0, 0.0, 9.32], [-15.455, 2.303, 9.32], [-4.416, 0.0, 9.32], [-2.208, 2.303, 9.32], [-8.831, 0.0, 9.32], [-6.623, 2.303, 9.32], [-13.247, 0.0, 9.32], [-11.039, 2.303, 9.32], [-2.208, 2.303, 7.233], [0.0, 0.0, 7.233], [-6.623, 2.303, 7.233], [-4.416, 0.0, 7.233], [-11.039, 2.303, 7.233], [-8.831, 0.0, 7.233], [-15.455, 2.303, 7.233], [-13.247, 0.0, 7.233], [0.0, 2.303, 7.063], [-15.455, 0.0, 7.063], [-4.416, 2.303, 7.063], [-2.208, 0.0, 7.063], [-8.831, 2.303, 7.063], [-6.623, 0.0, 7.063], [-13.247, 2.303, 7.063], [-11.039, 0.0, 7.063]]}}], "notes_on_the_results": {"notes": ["in the first cell, the atoms of the sheet's lowest plane differ in height by 0.7 Å, so the barriers are means over unlike places", "in the second cell, the atoms of the sheet's lowest plane differ in height by 0.7 Å, so the barriers are means over unlike places", "some of the sheet's atoms lie about a bond's length from the contact's, so mixed states may lie in its gap"]}, "run_times": ["starting structure from the learned potential PET-MAD, 2 runs (84 to 100 atoms): 50 to 64 s each on 16 vCPUs (AMD EPYC).", "r²SCAN+rVV10 relaxation in our DFT code (84 atoms): 453 s on 16 vCPUs (AMD EPYC).", "r²SCAN+rVV10 single point in our DFT code, 2 runs (84 to 100 atoms): 78 to 141 s each on 60 vCPUs (AMD EPYC).", "r²SCAN+rVV10 single points on the whole and its two parts in our DFT code (84 atoms): 266 s on 16 vCPUs (Intel Xeon).", "r²SCAN+rVV10 relaxation in our DFT code (100 atoms): 260 s on 60 vCPUs (AMD EPYC).", "r²SCAN+rVV10 single points on the whole and its two parts in our DFT code (100 atoms): 269 s on 60 vCPUs (Intel Xeon)."]}